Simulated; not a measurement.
{"formula": "EuIn2Pb", "space_group": "P4/mmm", "property": "magnetic ground state among collinear orders", "method": {"name": "r²SCAN", "program": "dft", "known_error": "On compounds whose moments are Eu's in our tests, it told rightly whether a magnet has a net moment or is an antiferromagnet in 40 of 65, gave a net moment to 25 of the 51 antiferromagnets, and gave moments to all 6 that have no magnetic order. Its competing phases and elements may have used any of our builds. Put on one zero, their energies agreed within 0.13 meV per atom in nine of ten, but about one magnetic run in fifty ended in another state."}, "notes": ["The moments are spins alone, and a site's is that within a sphere whose radius is about 0.4 of its atom's shortest bond.", "The values with spin–orbit coupling rest on a further run, with no atom moved and the spins started along c. All the others leave it out.", "r²SCAN puts Eu's filled 4f levels too high, which narrows the gap of a compound of divalent Eu or closes it, and its volume can be 5% too small.", "r²SCAN can choose the wrong magnetic order in a metal."], "caution": "Some of these results are doubtful; see the notes after them.", "structure": {"cell": {"a": 4.7, "c": 4.963}, "sites": [["Eu", "1a", 0, 0, 0], ["In", "2e", 0, 0.5, 0.5], ["Pb", "1c", 0.5, 0.5, 0]], "relaxed_in": "r²SCAN", "starting_structure": "a calculated one from the Alexandria database"}, "values": {"magnetic_order": "antiferromagnetic", "kind_of_order_is_decided_in_this_method": true, "net_moment_μB_per_formula_unit": 0.0, "site_moments_μB": {"Eu": [6.85, -6.85]}, "with_spin_orbit": {"sizes_of_spin_moments_μB": {"Eu": 6.81}}, "without_it_on_the_same_k_points": {"sizes_of_spin_moments_μB": {"Eu": 6.85}}, "list_of_orders": [{"order": "the ground state's order (spins opposed in half of the Eu–Eu pairs at 4.69 Å and all at 4.98 Å)", "energy_meV_per_magnetic_atom": -27}, {"order": "spins opposed in half of the Eu–Eu pairs at 4.69 Å and none at 4.98 Å", "energy_meV_per_magnetic_atom": -15.5}, {"order": "spins opposed in all of the Eu–Eu pairs at 4.69 Å and all at 4.98 Å", "energy_meV_per_magnetic_atom": -10.5}, {"order": "spins opposed in all of the Eu–Eu pairs at 4.69 Å and none at 4.98 Å", "energy_meV_per_magnetic_atom": -9.8}, {"order": "parallel spins", "energy_meV_per_magnetic_atom": 0}]}, "ground_state": {"method": "r²SCAN", "program": "dft", "energy_above_hull_meV_per_atom": 10}, "notes_on_the_results": {"notes": ["By their coarse meshes of k-points, the list's energies can be several meV off.", "Spins are opposed in half of the Eu–Eu pairs at 4.70 Å and in all at 4.96 Å. The spins form alternating (101) layers, 3.4 Å apart.", "This is the lowest state found from six collinear starts. The list's distances and energies, per Eu, are from rougher runs with fewer k-points, on the structure relaxed from parallel spins. With the two compared states relaxed and with the full k-points, this state lies 31 meV per Eu below parallel spins. The list leaves out further states, from −2.7 up."]}}